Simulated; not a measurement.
{"material": "amorphous Si₇₅Zr₁₆P₉ oxide", "family": "silicate glasses and oxynitrides", "design": {"base": "Si", "second": "P", "second_percent": 9, "third": "Zr", "third_percent": 16, "fourth": null, "fourth_percent": 0, "nitrogen": 0}, "nominal_atomic_percent": {"O": 67.16, "P": 2.96, "Si": 24.63, "Zr": 5.25}, "method": "The learned potential PET-MAD-S 1.6 cooled 6 melts of about 100 atoms (starting temperature 4100 to 4400 K) at 90 to 98 K/ps, with its pressure corrected to DFT's, to 45% of their starting temperature, and then to 300 K in a few ps. r²SCAN+rVV10 then relaxed each glass's atoms and volume at 0 K. Springs kept the hot anions from pairing. So fast a quench leaves more disorder than a real glass has, and the composition may really crystallise or unmix. VASP then calculated the cells in r²SCAN+rVV10 at one k-point, without spin. A cell counts as relaxed if no force is over 0.15 eV/Å. A learned potential proposes how the ions follow a strain or a field, and directions in which it slides are pinned. That can leave one cell's modulus a fifth too high. The moduli are Voigt's averages, an upper bound. Neighbours are counted within 1.32 times the cation's usual distance to its three nearest anions, and their means are over the cations. The mean bond length averages each kind of bond's median. The formation energy is from the elements' crystals and molecules, whose runs had their own cutoff and k-meshes, with no correction. The electrons' responses are plain r²SCAN's. The spectrum is of independent electrons on a finer mesh, with the empty bands raised by HSE06's shift. Tauc's line is fitted where α is 30,000 to 200,000 per cm, and no gap is given where it ends well below the cells' lowest transitions. The index is at 633 nm, from ε∞ in a finite field, with that spectrum's dispersion.", "check_against_measurements": {"summary": "Against measurements on dense films and bulk glasses of oxides and oxynitrides, this method's mean error, and its root-mean-square error in a change, were: density 1% low and 5% (45 cases); Young's modulus 18% low and 21% (29 cases); index 1% high and 3% (34 cases); dielectric constant κ 3% low and 37% (76 cases); Tauc gap 13% low and 23% (31 cases, and 1 with no value). Over amorphous materials of all sorts, they were 1% high and 2% for 50 bond lengths, and 1% high and 13% for 53 coordination numbers. No formation energy or thermal conductivity was compared.", "properties": {"density": {"bar": "met", "least_change_taken_as_resolved": "12%"}, "Young's modulus": {"bar": "missed, with an error in a change of 21% (23% among films), against a bar of 11% and 64% for predicting no change", "least_change_taken_as_resolved": "26%"}, "refractive index": {"bar": "missed, with an error in a change of 4.1% among films, against a bar of 3.5% and 19% for predicting no change", "least_change_taken_as_resolved": "7%"}, "dielectric constant κ": {"bar": "missed, with an error in a change of 37% (45% among films), against a bar of 15% and 90% for predicting no change", "least_change_taken_as_resolved": "57%"}, "Tauc gap": {"bar": "missed, with an error in a change of 23%, against a bar of 9% and 39% for predicting no change", "least_change_taken_as_resolved": "26%"}, "mean bond length": {"bar": "missed, with an error in a change of 2.7% among films, against a bar of 2% and 22% for predicting no change", "least_change_taken_as_resolved": "4%"}, "mean coordination number": {"bar": "missed, with an error in a change of 13% (15% among films), against a bar of 10% and 69% for predicting no change", "least_change_taken_as_resolved": "17%"}}}, "density_g_per_cm3": {"mean": 2.606, "standard_error": 0.044, "cells": 6}, "youngs_modulus_gpa": {"mean": 62.897, "standard_error": 3.466, "cells": 6}, "refractive_index": {"mean": 1.547, "standard_error": 0.009, "cells": 4}, "static_dielectric_constant": {"mean": 4.869, "standard_error": 0.168, "cells": 4}, "tauc_gap_ev": {"mean": 6.335, "standard_error": 0.045, "cells": 4}, "mean_coordination": {"mean": 4.204, "standard_error": 0.031, "cells": 6}, "mean_bond_length_angstrom": {"mean": 1.694, "standard_error": 0.007, "cells": 6}, "formation_energy_ev_per_atom": {"mean": -3.003, "standard_error": 0.016, "cells": 6}, "reuss_lower_bound_on_youngs_modulus_gpa": 50.69, "neighbours": {"O": {"P": {"number": 0.18, "median_distance_angstrom": 1.533}, "Si": {"number": 1.469, "median_distance_angstrom": 1.62}, "Zr": {"number": 0.406, "median_distance_angstrom": 2.031}}, "P": {"O": {"number": 4.0, "median_distance_angstrom": 1.533}}, "Si": {"O": {"number": 4.007, "median_distance_angstrom": 1.62}}, "Zr": {"O": {"number": 5.258, "median_distance_angstrom": 2.031}}}, "spectrum": {"note": "Near and below the gap it includes the defect states that so fast a quench leaves.", "photon_energy_ev": [5.3, 5.8, 6.3, 6.8, 7.3, 7.8, 8.3, 8.8, 9.3], "epsilon_2": [0.0, 0.006, 0.027, 0.134, 0.535, 0.953, 1.022, 1.105, 1.137]}, "notes_on_the_results": {"remarks": ["HSE06's highest filled and lowest empty levels at Γ, which may be a defect's, lie 6.18, 6.17, 5.67, 5.45 eV apart in the cells. It puts the six levels on each side of the gap 1.23 eV further apart, on average, than r²SCAN does.", "Tauc's line is fitted to the cells' mean r²SCAN spectrum of independent electrons, raised by that much, where α is 30,000 to 200,000 cm⁻¹. α first reaches 10,000 cm⁻¹ at 6.45 eV and 100,000 cm⁻¹ at 7.30 eV.", "The cells' own indices are 1.527, 1.565, 1.560, 1.535, and those cells' mean density is 2.593 g/cm³."]}, "run_times": ["melt and quench on the learned potential PET-MAD-S 1.6 (with VASP's single points, to correct its pressure), 6 runs (97 to 101 atoms): 7,347 to 10,312 s each on 4 vCPUs (AMD EPYC).", "r²SCAN+rVV10 relaxation in VASP, 6 runs (97 to 101 atoms): 324 to 830 s each on 16 vCPUs (AMD EPYC, Intel Xeon).", "r²SCAN response to a field in VASP, 4 runs (97 to 101 atoms): 2,594 to 3,240 s each on 16 vCPUs (AMD EPYC).", "r²SCAN response to a field in VASP (again, by damped steps, as the Born charges had missed their sum rule), 3 runs (97 to 101 atoms): 2,060 to 2,912 s each on 16 vCPUs (AMD EPYC, Intel Xeon).", "r²SCAN+rVV10 force constants in VASP, 4 runs (97 to 101 atoms): 548 to 1,444 s each on 16 vCPUs (AMD EPYC, Intel Xeon).", "r²SCAN+rVV10 elastic constants in VASP, 6 runs (97 to 101 atoms): 874 to 1,283 s each on 16 vCPUs (AMD EPYC).", "HSE06 levels in VASP, 4 runs (97 to 101 atoms): 173 to 775 s each on 16 vCPUs (AMD EPYC, Intel Xeon).", "r²SCAN optical spectrum in VASP, 4 runs (97 to 101 atoms): 607 to 890 s each on 16 vCPUs (AMD EPYC)."]}